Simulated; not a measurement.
{"formula": "Fe12NiGe3", "space_group": "Pm-3m", "property": "orbital make-up of the electronic states", "method": {"name": "r²SCAN, with Löwdin's projections of the states", "program": "our DFT code", "known_error": "In our tests on 61 crystals, our DFT code and VASP agreed within 0.05 eV on a centre and 1 point on a share nine times in ten, but another choice of orbitals often changes a share by 10 to 60% of itself, and typically moves a centre by 0.1 eV, or by 0.3 for an early metal's d and 0.7 for a metal's p."}, "notes": ["Our DFT code projects the states on free atoms' orbitals, made orthogonal by Löwdin's method, and our own script averages over energy, so counts and shares are approximate.", "A shell's centre is the mean energy of the middle 80% of its filled states, over all its element's atoms, and its marks are the means around their 10% and 90% points. Its count includes its share of the bonds, so a formally empty shell has one too.", "Energies are from the Fermi level, and states are counted down to −12 eV, or −17 for Ge 4s and Ge 4p. A shell may have gaps between its marks, so its centre is a mean and needn't be a level. Weight in a distant band can pull a mark far out, and the centre too.", "Densities of states are of both spins, and are converged to about 5%, except beside narrow peaks and in dips. Those at the Fermi level are averaged over about 0.1 eV, so beside a steep edge they take in its tail.", "The rest of the states lies in shells that aren't named, such as most elements' outer s, or in no orbital, as between the atoms. Most metals' empty p shells aren't projected on, so their neighbours' counts and shares take in part of that weight.", "The remaining notes are on the crystal's structure and ground state.", "r²SCAN puts the magnetic metals Cr, Fe and Co too low in energy beside many of their compounds, so one that has been made can seem unstable, most of all where that element is among its competing phases.", "r²SCAN can give a metal moments that are too large, or that the real one lacks, and can choose the wrong order."], "structure": {"cell": {"a": 5.767}, "sites": [["Fe", "1a", 0, 0, 0], ["Fe", "3d", 0.5, 0, 0], ["Fe", "8g", 0.2473, 0.2473, 0.2473], ["Ni", "1b", 0.5, 0.5, 0.5], ["Ge", "3c", 0, 0.5, 0.5]], "relaxed_in": "r²SCAN", "starting_structure": "a calculated one, made by putting other elements into a structure from the Materials Project or the Crystallography Open Database and relaxing it with the learned potential PET-OMat"}, "values": {"filled_shells": {"Fe 3d": {"electrons_per_atom": 6.8, "centre_eV": -2.68, "lower_mark_eV": -4.8, "upper_mark_eV": -0.9}, "Ni 3d": {"electrons_per_atom": 8.9, "centre_eV": -1.95, "lower_mark_eV": -3.9, "upper_mark_eV": -0.7}, "Ge 4s": {"electrons_per_atom": 1.5, "centre_eV": -10.04, "lower_mark_eV": -11.4, "upper_mark_eV": -4.4}, "Ge 4p": {"electrons_per_atom": 3.4, "centre_eV": -4.61, "lower_mark_eV": -6.8, "upper_mark_eV": -1.4}}, "states_at_the_fermi_level_per_eV_per_atom": 0.65, "mean_states_per_eV_per_atom_in_ranges_from_the_fermi_level": {"−1.5 to 0 eV": 0.95, "−0.3 to 0 eV": 0.85, "0 to 0.3 eV": 0.72, "0 to 1.5 eV": 0.6}, "shares_at_the_fermi_level_percent": {"Fe 3d": 78, "Ge 4p": 7, "Ni 3d": 4, "Ge 4s": 1, "the rest": 10}, "states_at_the_fermi_level_per_eV_per_atom_of_its_element": {"Fe 3d": 0.67, "Ni 3d": 0.37, "Ge 4s": 0.046, "Ge 4p": 0.25}}, "ground_state": {"method": "r²SCAN", "program": "our DFT code", "energy_above_hull_meV_per_atom": 71, "magnetic_order": "ferromagnetic"}, "notes_on_the_results": {"notes": ["Within 1.5 eV of the Fermi level the density of states, per eV and atom and averaged over about 0.1 eV, is highest (2.09) at the lower end of that range. Within 1.5 eV of the Fermi level it is lowest (0.32) at +0.85 eV."]}, "run_times": {"this_property": ["Our DFT code, r²SCAN single point with density of states (16 atoms, 6×6×6 k-mesh, 12×12×12 k-mesh for the density of states, spin-polarised): 34 s on 16 vCPUs (AMD EPYC)."]}}